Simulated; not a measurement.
{"formula": "La4O3Br4", "space_group": "Pmm2", "property": "Bader charges", "method": {"name": "r²SCAN, with Bader's analysis of the density", "program": "our DFT code", "known_error": "In our tests on over 100 crystals, our DFT code's and VASP's mean charges of an element differed by 0.01 e in the median, and by about 0.3 e at most, in perchlorates, where our DFT code's match a calculation with all the electrons."}, "notes": ["Sites are numbered by element in the order of the structure's list, and are given only where an element's atoms differ by 0.05 e or more.", "A Bader charge is not an oxidation state: in a salt it's usually smaller, and in an alloy it also counts how the atoms share the space.", "Our own script averages the atoms' charges, and gives any maximum of the density on a bond between two like atoms of a non-metal or metalloid to those atoms."], "structure": {"cell": {"a": 4.13, "b": 8.29, "c": 7.534}, "sites": [["La", "1a", 0, 0, 0], ["La", "1b", 0, 0.5, 0.0093], ["La", "2h", 0.5, 0.2457, 0.6776], ["O", "1c", 0.5, 0, 0.8408], ["O", "2g", 0, 0.2539, 0.8414], ["Br", "1a", 0, 0, 0.4781], ["Br", "1b", 0, 0.5, 0.4938], ["Br", "2h", 0.5, 0.2523, 0.198]], "relaxed_in": "r²SCAN", "starting_structure": "a calculated one from the Open Quantum Materials Database"}, "values": {"mean_charges_e": {"La": 1.83, "O": -1.35, "Br": -0.77}, "charges_of_unlike_sites_e": {"La1": 2.09, "La2": 1.55, "La3": 1.84}, "mean_basin_volumes_Å3": {"La": 22.0, "O": 13.2, "Br": 32.1}, "electrons_outside_the_atoms_per_formula_unit": 0.2}, "ground_state": {"method": "r²SCAN", "program": "our DFT code", "energy_above_hull_meV_per_atom": 4, "magnetic_order": "none"}, "notes_on_the_results": {"notes": ["The density has maxima away from the nuclei, whose 0.20 electrons per formula unit belong to no atom.", "The remaining notes are on the crystal's structure and ground state.", "At its size, the gap in r²SCAN is typically 20 to 40% too narrow, by our tests, and can be under half the real one."]}, "run_times": {"this_property": ["Our DFT code, r²SCAN single point with Bader charges (11 atoms, 160 k-points): 45 s on 4 vCPUs (Intel Xeon)."]}}